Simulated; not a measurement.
{"material": "amorphous Si₇₀Ca₂₄Ba₆ oxynitride with 68% N", "nominal_atomic_percent": {"Ba": 2.64, "Ca": 10.58, "N": 38.03, "O": 17.89, "Si": 30.86}, "how_its_cells_were_made": "The learned potential PET-MAD-S 1.6 cooled 6 melts of about 100 atoms (starting temperature 3600 to 4100 K) at 80 to 90 K/ps, with its pressure corrected to DFT's, to 45% of their starting temperature, and then to 300 K in a few ps. VASP, in r²SCAN+rVV10 without spin, then relaxed each glass's atoms and volume at 0 K. Springs kept the hot anions from pairing. So fast a quench leaves more disorder than a real glass has, and the composition may really crystallise or unmix.", "cell": "Number 1 of 6. One cell's values scatter about the glass's.", "atoms_in_the_cell": {"Ba": 3, "Ca": 10, "N": 38, "O": 18, "Si": 31}, "structure": {"method": "A learned potential's quench, last relaxed in r²SCAN+rVV10 by our DFT code.", "cubic_cell_side_angstrom": 10.957, "positions_angstrom": {"Ba": [[9.57, 9.26, 8.89], [2.38, 0.59, 5.87], [8.13, 0.61, 1.85]], "Ca": [[0.1, 3.7, 5.79], [2.77, 3.17, 2.8], [6.41, 5.39, 2.51], [0.17, 8.94, 3.97], [0.37, 1.6, 9.63], [0.36, 5.44, 9.18], [5.23, 6.7, 5.38], [6.04, 0.81, 8.94], [1.81, 7.68, 6.46], [1.54, 9.38, 0.88]], "N": [[8.87, 9.23, 0.82], [9.97, 6.97, 10.42], [2.79, 9.44, 7.55], [9.61, 5.8, 7.17], [4.46, 7.59, 9.05], [5.94, 2.35, 5.36], [6.05, 9.27, 8.09], [0.89, 3.43, 0.72], [10.25, 0.11, 4.59], [2.17, 1.09, 8.43], [2.4, 7.65, 4.17], [2.58, 5.69, 10.52], [6.44, 3.53, 0.11], [6.45, 0.38, 4.02], [7.79, 10.66, 6.36], [5.9, 8.87, 5.33], [8.15, 1.94, 9.25], [4.02, 10.28, 9.59], [2.62, 5.89, 7.66], [1.49, 10.83, 3.07], [3.35, 10.89, 1.12], [8.43, 4.8, 9.64], [4.19, 9.66, 3.42], [4.96, 5.08, 9.25], [7.08, 4.07, 7.36], [2.32, 3.21, 6.76], [7.84, 6.85, 1.02], [3.16, 7.94, 1.41], [5.55, 2.81, 2.55], [10.16, 0.68, 7.59], [2.54, 5.37, 2.33], [3.87, 3.32, 0.41], [5.8, 0.83, 0.35], [10.53, 7.33, 2.33], [4.82, 4.63, 6.56], [4.63, 2.51, 8.37], [5.99, 9.03, 0.06], [8.6, 1.99, 5.98]], "O": [[4.87, 5.8, 0.86], [9.09, 2.99, 0.61], [1.98, 3.45, 9.35], [10.4, 1.82, 2.36], [0.55, 5.61, 4.28], [9.84, 3.42, 7.88], [9.14, 6.49, 4.51], [6.68, 5.01, 4.67], [8.07, 7.96, 6.65], [10.6, 8.11, 6.08], [9.89, 4.54, 2.57], [6.85, 9.11, 2.64], [4.96, 7.04, 3.29], [3.8, 1.24, 3.72], [2.89, 5.09, 4.94], [1.04, 2.33, 4.25], [7.36, 7.25, 9.35], [1.06, 10.1, 9.78]], "Si": [[5.85, 9.66, 3.87], [2.31, 3.94, 10.9], [5.06, 4.51, 10.82], [9.02, 1.97, 7.78], [8.36, 6.37, 10.34], [3.69, 8.05, 3.03], [4.26, 9.13, 8.31], [6.25, 3.99, 5.8], [7.27, 8.57, 1.14], [7.99, 3.27, 10.34], [5.41, 3.98, 8.05], [3.19, 10.89, 2.76], [10.42, 3.31, 1.57], [10.21, 6.01, 3.31], [2.12, 6.02, 3.8], [5.33, 2.35, 0.92], [3.58, 6.11, 9.06], [9.35, 7.05, 6.08], [2.92, 2.55, 8.23], [5.4, 1.76, 3.81], [6.94, 9.17, 6.56], [3.1, 4.66, 6.52], [8.61, 4.67, 7.9], [6.03, 8.16, 9.52], [0.32, 1.04, 3.57], [7.15, 1.11, 5.49], [4.72, 10.45, 0.22], [3.22, 6.31, 1.11], [9.55, 7.65, 1.01], [2.41, 10.51, 8.93], [9.46, 0.43, 6.04]]}}, "density": {"method": "The volume that VASP's r²SCAN+rVV10 gave after the learned potential's quench.", "known_error": "It was 4% from the measured density (root mean square) in 45 oxide glasses and dense films.", "g_per_cm3": 3.16}, "thermal_conductivity": {"method": "Calculated by the harmonic theory of Allen and Feldman, in r²SCAN+rVV10 without spin, by our plane-wave PAW DFT code. That relaxed the cell's atoms again at its volume, to 0.003 eV/Å, and found its force constants by perturbation theory, at 500 eV and Γ. They were interpolated to 4×4×4 wavevectors, with the long-ranged forces of the Born charges. A mode's diffusivity sums its couplings to the others by the heat flux, and we gave that sum's delta function a Gaussian's standard deviation of 1.5 meV, which is four spacings of the lower half of the modes. The modes have Bose–Einstein statistics, and the structure is frozen at every temperature. Anharmonicity, the long free paths of sound waves, any electrons' heat and a film's interfaces are left out.", "known_error": "It usually reads low, and it failed its check on films. For about 55 bulk oxide glasses at room temperature, it gave a median 0.8 of the measured value, and 0.65 to 1.1 for eight in ten. About a quarter of those were measured as diffusivities, which we multiplied by our own heat capacities. For 19 oxide and nitride films the median was 0.8 too, but that range was 0.5 to 1.6, and it predicted the changes between one laboratory's films no better than assuming none. In–Zn and In–Ga–Zn oxides read 0.45 to 0.75, and no oxide of Hf or Zr could be checked. Other temperatures are nearly unchecked, and the cold values can be much lower still, as Si₃N₄'s was at 100 K.", "at_300_k_w_per_m_k": 0.949, "along_x_y_and_z_at_300_k_w_per_m_k": [0.816, 0.956, 1.07], "by_temperature_w_per_m_k": {"100 K": 0.426, "150 K": 0.623, "200 K": 0.766, "250 K": 0.871, "300 K": 0.949, "400 K": 1.05, "500 K": 1.12, "600 K": 1.16}}, "dielectric_response": {"method": "Perturbation theory in r²SCAN+rVV10 by our DFT code, on a shifted 2×2×2 mesh, with the ions' part from the harmonic modes at Γ. One soft mode can dominate that part in a cell.", "known_error": "These weren't themselves checked against measurements. In 356 oxide cells both constants were a median 2% above those of a method in VASP, whose static constant erred by about 25% against measured oxides. That one was 1.6 to 1.8 times too high for five of nine films with much La or Zr, and only 0.4 to 0.6 of the four highest measured constants, those of Nb₂O₅, SrTa₂O₆, LaLuO₃ and a bismuth borate.", "electronic_dielectric_constant": 3.62, "static_dielectric_constant": 10.4, "mean_born_charges_e": {"Ba": 2.7, "Ca": 2.39, "N": -2.37, "O": -2.08, "Si": 3.09}}, "run_times": ["r²SCAN+rVV10 relaxation, perturbation theory with a field and Allen–Feldman sums in our DFT code (100 atoms): 416 s on 16 vCPUs (AMD EPYC)."]}